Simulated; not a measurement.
{"title": "SiH₂Cl₂(g) → SiH₂Cl* + Cl*, at whichever two nearby dimer atoms give the lowest path (bare Ge and bare Ge) on Ge(001)-2×1, strained by −1.5% in its plane", "sort": "dissociative adsorption", "process": "epitaxy on Ge from the vapour, or its doping, pretreatment or contamination", "equation": "SiH₂Cl₂(g) → SiH₂Cl* + Cl*", "surface": "Ge(001)-2×1, strained by −1.5% in its plane: rows of dimers, eight to a cell. It is clean. The site is whichever two nearby dimer atoms give the lowest path (Ge and Ge), which are bare. In the equation, * marks a group on the surface.", "molecules": ["dichlorosilane"], "series": [{"series": "dissociative adsorption, as the strain changes (reaction: SiH₂Cl₂(g) → SiH₂Cl* + Cl*; crystal: Ge; face: (001)-2×1; cover of the other sites: none; at whichever two nearby dimer atoms give the lowest path (bare Ge and bare Ge))", "what_changes": "the strain", "here": "strained by −1.5% in its plane"}, {"series": "dissociative adsorption, as the crystal changes (reaction: SiH₂Cl₂(g) → SiH₂Cl* + Cl*; face: (001)-2×1; cover of the other sites: none; site: whichever two nearby dimer atoms give the lowest path; strain: strained by −1.5% in its plane)", "what_changes": "the crystal", "here": "Ge, at whichever two nearby dimer atoms give the lowest path (bare Ge and bare Ge)"}, {"series": "dissociative adsorption, as the reaction changes (crystal: Ge; face: (001)-2×1; cover of the other sites: none; strain: strained by −1.5% in its plane; at whichever two nearby dimer atoms give the lowest path (bare Ge and bare Ge))", "what_changes": "the reaction", "here": "SiH₂Cl₂(g) → SiH₂Cl* + Cl*"}], "method": {"slab": "The slab has 7 atomic layers, and was built, before its strain, at the bulk's r²SCAN+rVV10 lattice constants. Its lowest two layers are held, as is the underside's ending of H. The top's reconstruction and cover were chosen, and weren't tested against others. For this record DFT relaxed all but the 64 held atoms of the slab's 144 (Ge₁₁₂H₃₂), in a periodic cell of 15.76 by 15.76 Å at 90° (2.48 nm²) that is 27.5 Å high.", "dft": "Plane-wave PAW DFT in our DFT code, with a cutoff of 510 eV (around which the plane waves fade out), the single k-point (0.25, 0.25), Gaussian smearing of 0.02 eV and a dipole correction. Each gas is one molecule in a box, at the same cutoff. Structures were converged on r²SCAN+rVV10's own forces, to 0.03 eV/Å unless a doubt says otherwise, by our optimiser, in which a learned potential only chooses the next point. Each energy is then a single point with a search for lower electronic states, magnetic ones included. The values in HSE06-D3(BJ), rev-vdW-DF2 and RPBE are such single points on r²SCAN+rVV10's structures, and not those methods' own minima or saddles. RPBE has no dispersion term, so can put a state that dispersion binds, as it does a large adsorbed molecule, far too high.", "search": "Paths were searched with the potential PET-MAD (PET-MAD-S 1.6, learned from r²SCAN without spin), with D3(BJ) added. From 10 choices of reacting atoms it relaxed 144 poses with the bonds half made, tried to climb from 19 of them to saddles, and drove the bonds from 10 other starts, and found 9 paths, repeats included. The choices were of these sorts: the two halves go to the two atoms of one dimer; the two halves go to neighbouring atoms of two dimers in one row; the two halves go to facing atoms of two dimer rows; the two halves go to opposite ends of two neighbouring dimers. 3 of the lowest paths were then tried in DFT. The record gives one that runs downhill from the gas if there is one, and otherwise the lowest, preferring those without side reactions. A lower path, or another reaction altogether, may exist. Any barrier between the gas and the path's start wasn't searched for in DFT.", "zero_point_terms": "They are harmonic, from the vibrations of 13 atoms at and around the reacting bonds, with all the others held. Each is for r²SCAN+rVV10's own states, and needn't suit a method whose value is between others.", "warnings": "The optimiser's points go through the program's interface for dynamics, which can warn of a trajectory's energy whenever the search jumps to an unrelated structure. A real change of electronic state at a given structure shows against its single point, and is then listed as a doubt."}, "known_errors": ["This sort of step missed our check against measurements. Against 3 measured activation energies of hydrides' and HCl's sticking on Si(001) and Ge(001), with zero-point terms added and the lowest of our mechanisms for each, r²SCAN+rVV10 was off by 0.33 eV on average (98% of their mean size), and too low in each. On the same structures the error was 0.26 eV (77%) in HSE06-D3(BJ), 0.21 eV (62%) in rev-vdW-DF2, 0.19 eV (57%) in RPBE. An apparent activation energy of sticking is only a rough measure of the saddle's energy from the gas.", "In 94 random steps of this kind, a second search with two to four times the tries found a path more than 0.1 eV lower, or one with no barrier, in 6, where barriers averaged 1.0 eV. Six slower ones hadn't ended, and neither search can find a mechanism that wasn't among its routes.", "On our structures, mostly of non-metals, VASP's single points repeated 133 of r²SCAN+rVV10's barriers to 0.008 eV on average (1% of their mean size), and 159 reaction energies to 0.012 eV (1%). A finer k-mesh moved such values by under 0.01 eV on average (under 1%), and by 0.17 eV at most.", "Energies are electronic ones, extrapolated to no smearing, with no zero-point, thermal or entropy terms and no spin–orbit coupling. They hold for this slab and coverage, and the slab's size wasn't varied for this case."], "reacting_bonds": {"site_and_mechanism": "the two halves go to facing atoms of two dimer rows", "bonds_to_form": ["Si145–Ge10", "Cl146–Ge11"], "bonds_to_break": ["Si145–Cl146"]}, "outcome": "No barrier was found along this path. DFT followed it downhill to the reacted state. It starts 0.24 eV below the reactants apart, with the gas's nearest atom 3.2 Å from one of the surface's. The gas can also stay whole, as the adsorbed complex, and the barrier from that is unknown.", "values": [{"quantity": "barrier from the path's start to its end", "definition": "No saddle was found, in r²SCAN+rVV10. The other methods didn't test that.", "eV": {"r²SCAN+rVV10": 0.0}}, {"quantity": "adsorption energy", "definition": "The energy of the adsorbed complex less that of the reactants apart. It's negative where the gas binds, before it reacts. Only places near the reacting sites were searched.", "eV": {"r²SCAN+rVV10": -0.43, "HSE06-D3(BJ)": -0.59, "rev-vdW-DF2": -0.38, "RPBE": 0.24}, "agreement": "The slab's 3 methods with dispersion agree on the sign, and span 0.21 eV, or 49% of r²SCAN+rVV10's value. RPBE, without dispersion, has the opposite sign to r²SCAN+rVV10.", "zero_point_term_to_add_eV": {"r²SCAN+rVV10": 0.01}}, {"quantity": "reaction energy", "definition": "The energy of the path's end less that of the reactants apart. It's negative where the step releases energy. The product is the minimum in which this path ends, and may not be the lowest.", "eV": {"r²SCAN+rVV10": -1.16, "HSE06-D3(BJ)": -1.3, "rev-vdW-DF2": -0.93, "RPBE": -0.29}, "agreement": "The slab's 3 methods with dispersion agree on the sign, and span 0.37 eV, or 32% of r²SCAN+rVV10's value. RPBE, without dispersion, has the same sign as r²SCAN+rVV10.", "zero_point_term_to_add_eV": {"r²SCAN+rVV10": 0.01}}, {"quantity": "reaction energy to the lowest product found", "definition": "The same equation's energy, to the lowest product of a separate search over sites and conformers, which a learned potential proposed and DFT relaxed. No path to that product was calculated. This case's series take this value. Its route or site, before it relaxed: the two halves go to opposite ends of two neighbouring dimers. In it Ge11 is bonded to Cl146, Ge23, Ge27 and Ge12; Ge16 is bonded to Si145, Ge28, Ge32 and Ge15; Si145 is bonded to H148, H149, Cl147 and Ge16; Cl146 is bonded to Ge11. It's also held by Ge12–Cl147.", "eV": {"r²SCAN+rVV10": -1.21, "HSE06-D3(BJ)": -1.35, "rev-vdW-DF2": -0.98, "RPBE": -0.26}, "agreement": "The slab's 3 methods with dispersion agree on the sign, and span 0.37 eV, or 31% of r²SCAN+rVV10's value. RPBE, without dispersion, has the same sign as r²SCAN+rVV10."}], "states": {"about": "All of these are r²SCAN+rVV10's, unless a key names another method. An atom's number is its place in the cell, and a bonded neighbour is any atom within about 1.3 times the sum of the covalent radii, which at a saddle can be a mere contact. Energies count from the surface before the step, with any arriving gas far away. Stiff vibrations are the harmonic ones above 1300 cm⁻¹, of the atoms around the reacting bonds alone. Bader's charges are left out where their basins were doubtful, and on a slab with covalent bonds between like atoms, where their signs can mislead. Löwdin's are on another scale, and are too positive by the electrons that their orbitals miss, as their mean shows. A slab's gap and edges are those of the whole thin slab at its k-points, surface states and underside included, so they aren't the material's own. Those points omit Γ, so they can overstate even the slab's gap, and serve only to compare states. Where a molecule has no bound empty level, its LUMO is a state of its box. The dipole is the whole cell's, and is positive where its positive end is on top.", "in_order": [{"state": "the surface before the step", "is": "a minimum", "bonded_neighbours_Å": {"Ge10": "Ge22 2.51, Ge26 2.51, Ge9 2.52", "Ge11": "Ge27 2.43, Ge23 2.43, Ge12 2.52"}, "loewdin_charges_e": {"Ge10": -0.09, "Ge11": 0.21, "mean of all atoms": 0.03}, "gap_eV": {"r²SCAN+rVV10": 0.79, "HSE06-D3(BJ)": 1.15}, "band_edges_from_the_vacuum_eV": {"r²SCAN+rVV10": {"highest_filled": -5.12, "lowest_empty": -4.32}, "HSE06-D3(BJ)": {"highest_filled": -5.21, "lowest_empty": -4.06}}, "dipole_e_Å": -0.1}, {"state": "the arriving gas", "is": "a molecule of SiH₂Cl₂", "lengths_Å": {"Si145–Cl146": 2.04}, "stiff_vibrations_per_cm": [2268, 2280], "bonded_neighbours_Å": {"Si145": "H148 1.47, H149 1.47, Cl146 2.04, Cl147 2.04", "Cl146": "Si145 2.04"}, "loewdin_charges_e": {"Si145": 0.97, "Cl146": -0.24, "mean of all atoms": 0.07}, "homo_lumo_gap_eV": {"r²SCAN+rVV10": 7.38, "HSE06-D3(BJ)": 8.03}}, {"state": "the adsorbed complex", "is": "a minimum off the path, the lowest that was found with the gas whole, which may lie at another site", "energy_eV": -0.43, "lengths_Å": {"Si145–Cl146": 2.04, "Cl147–Ge14": 3.05, "Cl146–Ge10": 3.77}, "stiff_vibrations_per_cm": [2270, 2289], "bonded_neighbours_Å": {"Ge10": "Ge22 2.51, Ge9 2.51, Ge26 2.51", "Ge14": "Ge26 2.43, Ge30 2.43, Ge13 2.54", "Si145": "H148 1.47, H149 1.47, Cl146 2.04, Cl147 2.06", "Cl146": "Si145 2.04", "Cl147": "Si145 2.06"}, "loewdin_charges_e": {"Ge10": -0.12, "Ge14": 0.2, "Si145": 0.94, "Cl146": -0.21, "Cl147": -0.18, "mean of all atoms": 0.03}, "gap_eV": {"r²SCAN+rVV10": 0.8, "HSE06-D3(BJ)": 1.16}, "dipole_e_Å": 0.23}, {"state": "the path's start", "is": "no minimum, but the point from which DFT's free relaxation began, as the potential's search placed it", "energy_eV": -0.24, "lengths_Å": {"Si145–Ge10": 4.13, "Cl146–Ge11": 4.59, "Si145–Cl146": 2.04}}, {"state": "the path's end", "is": "a minimum", "energy_eV": -1.16, "lengths_Å": {"Si145–Ge10": 2.39, "Cl146–Ge11": 2.22, "Si145–Cl146": 3.97}, "stiff_vibrations_per_cm": [2219, 2258], "bonded_neighbours_Å": {"Ge10": "Si145 2.39, Ge22 2.44, Ge26 2.44, Ge9 2.49", "Ge11": "Cl146 2.22, Ge27 2.45, Ge23 2.45, Ge12 2.59", "Si145": "H149 1.48, H148 1.48, Cl147 2.08, Ge10 2.39", "Cl146": "Ge11 2.22"}, "loewdin_charges_e": {"Ge10": -0.04, "Ge11": 0.28, "Si145": 0.67, "Cl146": -0.31, "mean of all atoms": 0.03}, "gap_eV": {"r²SCAN+rVV10": 0.59, "HSE06-D3(BJ)": 0.94}, "dipole_e_Å": -0.24}]}, "structures": {"about": "Positions in Å of the reacting groups and the atoms that hold them, with the vacuum along +z. The slab is periodic in its plane, so two bonded atoms may be printed a cell apart. The minima and saddles are r²SCAN+rVV10's.", "the path's start": "Ge9 0.97 7.88 15.02; Ge10 3.35 7.88 15.86; Ge11 8.88 7.88 15.02; Ge12 11.26 7.88 15.86; Ge22 3.86 6.04 14.22; Ge23 7.96 5.77 14.22; Ge26 3.86 9.72 14.22; Ge27 7.96 9.98 14.22; Si145 6.13 7.59 18.90; Cl146 8.08 7.66 19.53; Cl147 5.42 5.69 19.06; H148 5.33 8.47 19.77; H149 6.10 7.99 17.48", "the path's end": "Ge9 0.75 7.87 14.97; Ge10 3.21 7.84 15.39; Ge11 8.70 7.88 15.39; Ge12 11.23 7.87 15.93; Ge22 3.88 5.91 14.05; Ge23 8.00 5.82 14.24; Ge26 3.92 9.84 14.18; Ge27 8.02 9.93 14.24; Si145 3.68 7.36 17.67; Cl146 7.60 7.87 17.32; Cl147 4.32 5.39 17.76; H148 2.44 7.44 18.47; H149 4.74 8.21 18.26"}, "run_times": ["relaxations with the learned potential PET-MAD and D3(BJ) (144 atoms): 49 s on 8 vCPUs (AMD EPYC).", "r²SCAN+rVV10 relaxation in our DFT code, with the learned potential PET-MAD choosing the steps, 10 runs (144 to 151 atoms): 141 to 2,291 s each on 16 vCPUs (AMD EPYC, Intel Xeon).", "r²SCAN+rVV10 single point in our DFT code, with a search for lower electronic states, 11 runs (144 to 149 atoms): 305 to 2,312 s each on 16 vCPUs (AMD EPYC, Intel Xeon).", "search for the step's paths with the learned potential PET-MAD and D3(BJ) (149 atoms): 2,953 s on 16 vCPUs (AMD EPYC).", "r²SCAN+rVV10 relaxation of a molecule in our DFT code, with the learned potential PET-MAD choosing the steps (5 atoms): 17 s on 8 vCPUs (AMD EPYC).", "r²SCAN+rVV10 single point of a molecule in our DFT code, with a search for lower electronic states (5 atoms): 21 s on 8 vCPUs (AMD EPYC).", "r²SCAN+rVV10 search for saddles and their ends in our DFT code, with the learned potential PET-MAD choosing the steps (149 atoms): 5,360 s on 16 vCPUs (AMD EPYC).", "rev-vdW-DF2 single point of a molecule in our DFT code, with a search for lower electronic states (5 atoms): 11 s on 8 vCPUs (AMD EPYC).", "RPBE single point of a molecule in our DFT code, with a search for lower electronic states (5 atoms): 7 s on 8 vCPUs (AMD EPYC).", "HSE06-D3(BJ) single point of a molecule in our DFT code, with a search for lower electronic states (5 atoms): 16 s on 8 vCPUs (AMD EPYC).", "rev-vdW-DF2 single point in our DFT code, with a search for lower electronic states, 2 runs (144 to 149 atoms): 254 to 296 s each on 16 vCPUs (AMD EPYC).", "RPBE single point in our DFT code, with a search for lower electronic states, 2 runs (144 to 149 atoms): 194 to 220 s each on 16 vCPUs (AMD EPYC).", "HSE06-D3(BJ) single point in our DFT code, with a search for lower electronic states (144 atoms): 33 s on one H200.", "rev-vdW-DF2 single points on 2 structures in our DFT code, with a search for lower electronic states (149 atoms): 399 s on 16 vCPUs (AMD EPYC).", "RPBE single points on 2 structures in our DFT code, with a search for lower electronic states (149 atoms): 346 s on 16 vCPUs (AMD EPYC).", "HSE06-D3(BJ) single points on 2 structures in our DFT code, with a search for lower electronic states (149 atoms): 71 s on one H200.", "r²SCAN+rVV10 force constants by finite differences in our DFT code, 3 runs (144 to 149 atoms): 1,249 to 2,412 s each on 16 vCPUs (AMD EPYC).", "r²SCAN+rVV10 force constants by finite differences in our DFT code (5 atoms): 58 s on 8 vCPUs (AMD EPYC).", "search for the lowest product with the learned potential PET-MAD and D3(BJ) (149 atoms): 481 s on 16 vCPUs (AMD EPYC).", "a run of our DFT code that needed more memory (149 atoms): 959 s on 16 vCPUs (AMD EPYC).", "HSE06-D3(BJ) single point in our DFT code, with a search for lower electronic states (149 atoms): 1,834 s on 32 vCPUs (Intel Xeon)."]}